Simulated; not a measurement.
{"formula": "SrPb2(BO3)2", "space_group": "P-3", "property": "relaxed structure and formation energy", "method": {"name": "r²SCAN+rVV10", "program": "dft", "known_error": "On layered crystals in our tests, it missed measured formation enthalpies by 0.08 eV per atom and volumes by 1.9% on average. Its competing phases and elements may have used any of our builds. Put on one zero, their energies agreed within 0.13 meV per atom in nine of ten, but about one magnetic run in fifty ended in another state."}, "notes": ["A learned potential took the relaxation's first steps, and DFT finished it. No distortion of lower symmetry was looked for, except any that an order of spins or orbitals brings, so the crystal may be unstable against one.", "The values with spin–orbit coupling rest on a further run, with no atom moved. All the others leave it out. In our tests on four compounds of Pb, formation energies lay 0.12 eV per atom below measured enthalpies on average without the coupling, and 0.03 below with it.", "The hull is built from a list of measured and predicted phases of these elements, in the same method. Most of those were relaxed by a learned potential and then loosely by DFT, which in a few left the potential's cell as it was.", "Without spin–orbit coupling, which lowers free atoms of Tl, Pb, Bi and Po, the cohesive energy is too high.", "Our list of phases has no other structure of this formula, so none was compared.", "The gap in r²SCAN+rVV10 is typically 20 to 30% too narrow, by our tests."], "values": {"formation_energy_eV_per_atom": -2.318, "energy_above_hull_meV_per_atom": 38, "cohesive_energy_eV_per_atom": 5.76, "band_gap_eV": 3.54, "gap_is_direct": false, "least_direct_gap_eV": 3.67, "density_g_per_cm3": 5.55, "volume_Å3_per_atom": 16.85, "magnetic_order": "none", "formation_energy_with_spin_orbit_eV_per_atom": -2.275, "band_gap_with_spin_orbit_eV": 3.5, "least_direct_gap_with_spin_orbit_eV": 3.64, "dimensions_of_bonding": 2, "is_polar": false, "nearest_neighbours_Å": {"B–O": 1.38, "Pb–O": 2.2, "Sr–O": 2.5}, "neighbours": {"Sr": "6 O at 2.50 Å [SrO₆ octahedron, angles 84 to 96°]", "Pb": "3 O at 2.20 Å [PbO₃ trigonal pyramid]", "B": "3 O at 1.38 Å", "O": "1 B at 1.38 Å, 1 Pb at 2.20 Å (B–O–Pb 124°) and 1 Sr at 2.50 Å"}, "shortest_distances_of_other_pairs_Å": {"Pb–Pb": 3.94}, "lowest_mixture_of_other_formulas": [{"formula": "SrB2O4", "space_group": "P2_1/c", "share_of_atoms": 0.636, "formation_energy_eV_per_atom": -2.976, "structure_is_by_analogy": true}, {"formula": "PbO", "space_group": "P4/nmm", "share_of_atoms": 0.364, "formation_energy_eV_per_atom": -1.271, "structure_is_from": "the Materials Project"}], "energy_above_that_mixture_meV_per_atom": 38}, "structure": {"cell": {"a": 5.104, "c": 8.218}, "sites": [["Sr", "1a", 0, 0, 0], ["Pb", "2d", "1/3", "2/3", 0.3413], ["B", "2d", "1/3", "2/3", 0.8045], ["O", "6g", 0.0572, 0.4035, 0.8064]], "relaxed_in": "r²SCAN+rVV10", "before_relaxation": {"source": "a calculated one from the Alexandria database", "space_group": "P-3", "cell": {"a": 5.199, "c": 8.774}, "sites": [["Sr", "1a", 0, 0, 0], ["Pb", "2d", "1/3", "2/3", 0.3203], ["B", "2d", "1/3", "2/3", 0.8132], ["O", "6g", 0.0625, 0.4032, 0.8152]]}}, "notes_on_the_results": {"notes": ["Through its 6 O, Sr shares corners with 6 Pb and 6 B. Through its 3 O, Pb shares corners with 3 Sr and 3 B. Through its 3 O, B shares corners with 3 Sr and 3 Pb.", "The strongest bonds, judged by their lengths, form layers, and the shortest contact between those is Pb–B at 3.81 Å.", "The formation energy is relative to fcc Sr (ferromagnetic in r²SCAN+rVV10, unlike the real metal; the moments lower that metal by about 8 meV per Sr atom), fcc Pb, α-rhombohedral B and O₂ molecules.", "The SrB₂O₄ in the mixture lies 26 meV per atom below a measured form, which is in space group Pbcn (COD 2004652).", "No moments survive from a start with parallel spins.", "The band gap is indirect, from a point near k = (0, 0.3, 0.46) to M. The least direct gap lies at L. Here k is in the reciprocal axes of the conventional cell."]}, "run_times": {"relaxation_and_ground_state": ["The learned potential PET-MAD, first guess at the structure, which DFT may not use (11 atoms): 14 s on 4 vCPUs (AMD EPYC).", "r²SCAN+rVV10 single point, 2 runs (11 atoms): 5 s (36 k-points) and 9 s (48 k-points, spin-polarised) on 4 vCPUs (Intel Xeon).", "r²SCAN+rVV10 relaxation (11 atoms, 48 k-points, 9 steps): 16 s on 4 vCPUs (Intel Xeon).", "r²SCAN+rVV10 relaxation (11 atoms, 243 k-points, 2 steps): 7 s on 16 vCPUs (AMD EPYC).", "r²SCAN+rVV10 single point with band energies (11 atoms, 48 k-points, bands at 74 k-points): 5 s on 16 vCPUs (AMD EPYC).", "r²SCAN+rVV10 single point with band energies, 2 runs (11 atoms, 48 k-points): 11 s (bands at 62 k-points) and 19 s (bands at 21 k-points) on 4 vCPUs (Intel Xeon).", "r²SCAN+rVV10+SOC single point with band energies (11 atoms, 36 k-points, bands at 11 k-points): 5 s on 16 vCPUs (AMD EPYC).", "Together these used 9.5 vCPU-minutes."]}}